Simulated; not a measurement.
{"formula": "Na3CePu2Se6", "space_group": "C2/m", "property": "relaxed structure and formation energy", "method": {"name": "r²SCAN+rVV10", "program": "dft", "known_error": "On compounds of Pa to Cm in our tests, with or without rVV10, it missed over 50 measured formation enthalpies by 0.07 to 0.08 eV per atom and 147 volumes by 2.2% on average."}, "notes": ["A learned potential took the relaxation's first steps, and DFT finished it. No distortion of lower symmetry was looked for, except any that an order of spins or orbitals brings, so the crystal may be unstable against one.", "The values with spin–orbit coupling rest on a further run, with no atom moved and the spins started along c. All the others leave it out. With Pa to Cm we haven't tested the coupling's effect on the formation energy against measurement, and it can differ much between functionals and between programs.", "The hull is built from a list of measured and predicted phases of these elements, in the same method. Most of those were relaxed by a learned potential and then loosely by DFT, which in a few left the potential's cell as it was.", "In our tests the cohesive energies of Th to Cm missed by up to 1 eV per atom.", "The density takes Pu's mass number as 244.", "A label such as Na1 counts that element's sites, in the structure's order.", "The formation energy is relative to bcc Na, fcc Ce, distorted δ-Pu (not its usual form, antiferromagnetic in r²SCAN+rVV10, unlike the real metal) and trigonal Se.", "Our list of phases has no other structure of this formula, so none was compared.", "r²SCAN leaves the 4f electron of trivalent Ce at the Fermi level, which can make an insulator a metal. A partly filled 4f shell has several states in r²SCAN, and a calculation can end in one that is up to 0.1 eV per atom above the lowest.", "A partly filled 5f shell has several states in r²SCAN, and a calculation can end in one that is up to 0.1 eV per atom above the lowest, with another gap and another ranking of the magnetic orders.", "The moments on plutonium are the spins alone, without the orbital moment, which opposes the spin and is usually as large or larger. The real moments on plutonium, and their order, may be quite different, or they may vanish. With five 5f electrons plutonium's real moment is about 1 μB at most, and with six it is zero, so a larger spin here doesn't mean a larger real moment.", "Plutonium has no stable isotope, so this crystal is radioactive.", "r²SCAN+rVV10 can choose the wrong magnetic order, or give one to a crystal that really has none.", "The moment on Ce is the spin alone, without the orbital moment, which opposes the spin and is usually larger."], "caution": "Some of these results are doubtful; see the notes after them.", "values": {"formation_energy_eV_per_atom": -1.826, "energy_above_hull_meV_per_atom": 0, "cohesive_energy_eV_per_atom": 4.44, "band_gap_eV": 0.37, "gap_is_direct": true, "least_direct_gap_eV": 0.37, "density_g_per_cm3": 6.06, "volume_Å3_per_atom": 26.72, "magnetic_order": "antiferromagnetic", "kind_of_order_is_decided_in_this_method": true, "net_moment_μB_per_formula_unit": 0.0, "formation_energy_with_spin_orbit_eV_per_atom": -1.811, "band_gap_with_spin_orbit_eV": 0.45, "dimensions_of_bonding": 3, "is_polar": false, "nearest_neighbours_Å": {"Pu–Se": 2.93, "Ce–Se": 2.97, "Na–Se": 3.02}, "neighbours": {"Na1": "6 Se (2 at 3.02 and 4 at 3.05 Å) [NaSe₆ octahedron]", "Na2": "6 Se (2 at 3.02 and 4 at 3.05 Å) [NaSe₆ octahedron]", "Ce": "6 Se at 2.97 Å [CeSe₆ octahedron, angles 87 to 93°]", "Pu": "6 Se (4 at 2.93 and 2 at 2.94 Å) [PuSe₆ octahedron]", "Se1": "2 Pu at 2.93 Å, 1 Ce at 2.97 Å and 3 Na (1 at 3.02 and 2 at 3.05 Å)", "Se2": "2 Pu at 2.93 and 2.94 Å, 1 Ce at 2.97 Å and 3 Na (1 at 3.02 and 2 at 3.05 Å)"}, "lowest_mixture_of_other_formulas": [{"formula": "NaPuSe2", "space_group": "R-3m", "share_of_atoms": 0.667, "formation_energy_eV_per_atom": -1.763, "structure_is_by_analogy": true}, {"formula": "NaCeSe2", "space_group": "R-3m", "share_of_atoms": 0.333, "formation_energy_eV_per_atom": -1.948, "structure_is_from": "the Materials Project"}], "energy_above_that_mixture_meV_per_atom": -1}, "structure": {"cell": {"a": 7.392, "b": 12.725, "c": 7.244, "beta": 109.72}, "sites": [["Na", "2a", 0, 0, 0], ["Na", "4g", 0, 0.3337, 0], ["Ce", "2d", 0, 0.5, 0.5], ["Pu", "4h", 0, 0.1667, 0.5], ["Se", "4i", 0.2419, 0, 0.7378], ["Se", "8j", 0.2474, 0.3313, 0.7378]], "relaxed_in": "r²SCAN+rVV10", "before_relaxation": {"source": "a calculated one from the Alexandria database", "space_group": "C2/m", "cell": {"a": 7.347, "b": 12.726, "c": 7.355, "beta": 109.44}, "sites": [["Na", "2a", 0, 0, 0], ["Na", "4g", 0, 0.3329, 0], ["Ce", "2d", 0, 0.5, 0.5], ["Pu", "4h", 0, 0.1666, 0.5], ["Se", "4i", 0.2421, 0, 0.7319], ["Se", "8j", 0.2448, 0.3325, 0.7316]]}}, "notes_on_the_results": {"notes": ["Through its 6 Se, each Na shares edges with 6 Na, 2 Ce and 4 Pu, and corners with 2 Ce and 4 Pu. Through its 6 Se, Ce shares edges with 6 Na and 6 Pu, and corners with 6 Na. Through its 6 Se, Pu shares edges with 6 Na, 3 Ce and 3 Pu, and corners with 6 Na.", "Its gap is called direct or indirect in the zone of the magnetic cell, which is twice as large as the crystal's primitive cell and folds its bands. r²SCAN puts the filled 5f levels of plutonium too high and the empty ones too low, so the real gap may be much wider than r²SCAN's.", "Spin–orbit coupling changes the gap by at most a third, and on average narrows the direct gaps by under a third of the least one, so the bands are taken not to be inverted by it. Its band edges weren't searched for again with spin–orbit coupling, so its gap with that may be too wide."]}, "run_times": {"relaxation_and_ground_state": ["The learned potential PET-OMat, first guess at the structure, which DFT may not use (12 atoms): 12 s on 4 vCPUs (AMD EPYC).", "r²SCAN+rVV10 single point (12 atoms, 36 k-points, spin-polarised): 11 min on 4 vCPUs (Intel Xeon).", "r²SCAN+rVV10 single point, 21 runs (spin-polarised): from 62 s (12 atoms, 4×4×4 k-mesh, light settings) to 13 min (12 atoms, 150 k-points) on 16 vCPUs, summing to 96 min.", "r²SCAN+rVV10 relaxation, 2 runs (spin-polarised): 6.7 min (12 atoms, 4×4×4 k-mesh, 6 steps) and 7.3 min (24 atoms, 32 k-points, 4 steps) on 16 vCPUs (Intel Xeon).", "r²SCAN+rVV10 single point with band energies, 3 runs (24 atoms, spin-polarised): from 2.2 min (18 k-points, bands at 12 k-points) to 5.5 min (75 k-points, bands at 89 k-points) on 16 vCPUs (Intel Xeon), summing to 10 min.", "r²SCAN+rVV10+SOC single point with band energies (24 atoms, 18 k-points, bands at 12 k-points): 24 min on 16 vCPUs (Intel Xeon).", "Together these used 39 vCPU-hours."]}}